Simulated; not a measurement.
{"film": "amorphous In–Ga–Zn oxide (In:Ga:Zn = 2:1:1)", "defect": "an oxygen vacancy", "method": "Plane-wave PAW DFT in VASP 6.6.1, with the potentials In_d, Ga_d_GW, Zn, O and H, at 450 eV, in a periodic amorphous cell of about 72 metal atoms, made self-consistent at the one k-point (¼, ¼, ¼). Each run begins with a rough one in PBEsol, which in a charged cell gives a BRMIX warning, as it starts from neutral atoms. Every run is a single point at a structure that r²SCAN relaxed in our DFT code, in a cell that a learned potential had quenched. A defect's structure is a minimum from a search about one site. It needn't be the lowest there, nor its charge the stable one. The cell has one defect for about 100 O, and a uniform background cancels any charge. Its O are matched to the perfect film's by the least movement, which also names any vacant site, and a distance from the defect is from the nearest of that site and its H. r²SCAN and LAK are meta-GGAs, and HSE06 is a screened hybrid. A shift is a core electron's binding energy, as XPS sees it, less its element's mean in the perfect cell. An initial-state shift has no hole, and is that of the depth of r²SCAN's 1s level, for the metals too. A shift with the hole comes from the cost in total energy of taking an electron from one atom's O 1s, In 3d, Ga 2p or Zn 2p shell and out of the cell, while the valence electrons relax, without spin, and the atoms and the other core electrons are held. That cost less the 1s level's depth is set against its mean over eight O, or two atoms of that metal, drawn at random from the perfect cell, and the difference is added to the initial-state shift. A defect's cell is aligned with the perfect one on the levels of the half of the atoms that lie furthest from the defect. The atoms described are any hydroxyl's O, the nearest metal to any H on metal and, where electrons are trapped, the nearby metal or pair of metals whose spheres gain most s electrons in r²SCAN. Beside an H, those must also match the metals that hold the electrons in our DFT code. If that leaves no O or no metal, the most changed one is added, which is that within 4 Å whose 1s level the defect moves most, up or down. In, Ga and Zn count as bonded to O within 2.65, 2.35 and 2.5 Å, and to H within 2.45, 2.2 and 2.25, and H to O within 1.3.", "film's_making": "The film is modelled by 8 cubic, periodic and stoichiometric cells of 171 atoms, with no surface and no hydrogen of their own. A learned potential cooled each from a melt, at 10 K/ps from 1,900 to 700 K, at no pressure. r²SCAN relaxed the cells to zero pressure, though a cube keeps a shear stress of about 1 GPa, and aged them: it put a vacancy (neutral, and +2) or a proton at each O, or a hydride beside each metal atom, relaxed, undid that and relaxed again, and kept any form that was over 0.04 eV lower with no O–O or metal–metal bond. A wider search can still find lower ones. A sputtered or ALD film isn't made so, and its structure may differ.", "known_errors": "An initial-state shift can have the wrong sign beside a defect: in our first 450 or so defects, r²SCAN's hole added 0.4 to 1.0 eV at a hydroxyl, and took 0.3 to 1.0 eV from a metal with trapped electrons, 0.2 ± 0.1 from a hydride's metal and 0.1 ± 0.2 from an O beside a vacancy. Beside a charged defect that was alone, with no free carriers, the shifts would be roughly 0.2 eV higher for each positive charge and lower for each negative one, which can be 100% of them, and that isn't added. The few drawn atoms leave the zero of the shifts with a hole unsure by about 0.04 eV, or 8% of a shift of 0.5 eV. In five defects' cells, a cutoff of 600 eV or four k-points moved r²SCAN's shifts by at most 0.01 eV, or 2% of their mean size. Between gases, such shifts were within about 5% of those of PySCF with all electrons, though each metal had only two or three gases. No larger cell was tried, and no second code has repeated a film.", "lab_check": "Against hydroxyls' measured O 1s shifts in eight crystalline hydroxides and oxyhydroxides, r²SCAN's were 14% (0.16 eV) off on average, mostly too small, which passes our bar of 25%. LAK's and HSE06's were 12% off. In amorphous InGaZnO₄, ZnGa₂O₄ and ZnAl₂O₄, seven separations of O 1s from a metal's line, less the same in that metal's own oxide, were 92% (0.23 eV) off in r²SCAN, which misses that bar, though the sources themselves scatter by 0.1 to 0.3 eV. The shifts of metal–metal bonds in GaSe and InSe had the right sign and were 33% too small, but are too few for a test. No shift at a vacancy or a hydride was checked.", "series": "XPS shifts: oxygen vacancies in amorphous In–Ga–Zn oxide (In:Ga:Zn = 2:1:1)", "cell": {"name": "cell 5, site 92", "atoms_with_no_defect": "In36 Ga18 Zn18 O99", "side_Å": 13.19, "film's_density_g/cm³": 6.1}, "charge": "+2", "metals_about_the_vacant_site_in_the_perfect_film": "InGa2", "atoms_within_4_Å_of_the_defect_or_described_below,_by_their_numbers_in_this_cell,_xyz_in_Å": "the vacant site: 0.00 0.00 0.00; O 82: 1.90 -0.40 1.03; O 148: -0.95 0.53 -1.98; Ga 47: 0.06 1.92 -1.29; In 35: -1.13 -1.49 -1.65; Ga 41: 0.79 -0.22 2.43; O 110: 0.90 -2.01 -1.68; O 80: 1.83 1.46 -1.49; O 72: -0.89 -0.93 2.64; O 137: -0.54 3.02 0.03; In 8: 2.10 -2.24 0.16; O 118: 0.62 1.55 2.77; O 162: -2.07 -2.65 -0.19; In 21: 2.29 -0.35 -2.69; Zn 65: -0.30 2.99 1.94; O 120: 0.74 -3.23 1.39; In 31: 3.56 0.72 0.21; In 34: -1.27 -2.90 2.03; O 81: 3.49 -0.97 -1.10", "atoms": [{"line": "O 1s of atom 82", "is": "the most changed O within 4 Å", "neighbours_(and_how_many_O_each_metal_has)": "Ga at 1.80 Å (4 O), In at 2.05 Å (6 O), In at 2.16 Å (6 O)", "from_the_defect_Å": 2.2, "in_the_perfect_film": "Ga at 1.90 Å (4 O), In at 2.12 Å (5 O), In at 2.29 Å (6 O), In at 2.32 Å (5 O)", "moved_from_there_Å": 0.7, "initial-state_shift_in_r²SCAN_eV": -0.3, "of_which_the_change_from_the_perfect_film_eV": -0.73, "shift_with_the_hole_eV": {"r²SCAN": -0.15, "LAK": -0.14, "HSE06": -0.17}}, {"line": "In 3d of atom 31", "is": "the most changed metal within 4 Å", "neighbours": "O at 2.04, 2.11, 2.13, 2.16, 2.17 and 2.54 Å; nearest metal Zn at 3.16 Å", "from_the_defect_Å": 3.64, "in_the_perfect_film": "O at 2.00, 2.07, 2.09, 2.12 and 2.32 Å; nearest metal In at 3.28 Å", "moved_from_there_Å": 0.31, "initial-state_shift_in_r²SCAN_eV": -0.84, "of_which_the_change_from_the_perfect_film_eV": -0.63, "shift_with_the_hole_eV": {"r²SCAN": -0.77, "LAK": -0.81, "HSE06": -0.8}}], "other_atoms_within_4_Å": {"columns": "the atom (and its neighbours), its distance from the defect in Å, its initial-state shift in r²SCAN, and the change in that from the perfect film, in eV", "rows": ["O 148 (In2Ga) 2.26 -0.07 0.04", "Ga 47 (4 O) 2.31 -0.09 0.00", "In 35 (4 O, was 5 O) 2.49 0.26 -0.04", "Ga 41 (4 O) 2.56 -0.46 -0.24", "O 110 (In4) 2.77 0.03 0.08", "O 80 (In2GaZn, was InGaZn) 2.77 -0.13 -0.11", "O 72 (In2Ga) 2.94 -0.45 -0.30", "O 137 (InGaZn) 3.07 0.26 -0.09", "In 8 (6 O, was 5 O) 3.08 -0.40 -0.54", "O 118 (InGaZn) 3.24 -0.56 -0.29", "O 162 (In3Zn) 3.37 0.26 0.05", "In 21 (6 O) 3.55 -0.17 -0.36", "Zn 65 (4 O) 3.58 -0.13 -0.08", "O 120 (In3, was In4) 3.59 -0.33 -0.69", "In 34 (6 O) 3.76 -0.40 -0.18", "O 81 (In4) 3.78 -0.19 -0.59"]}, "initial-state_shifts_in_r²SCAN_of_the_cell's_98_O": {"mean_change_from_the_perfect_film_of_the_10_within_4_Å_eV": -0.26, "greatest_eV": {"here": 0.96, "at_the_same_sites_in_the_perfect_film": 0.77}, "number_over_+0.8_eV": {"here": 1, "at_the_same_sites_in_the_perfect_film": 0}}, "rough_addition_to_the_shifts_beside_the_defect_if_it_were_alone,_with_no_background_or_free_carriers,_as_a_point_charge_in_the_film's_calculated_static_permittivity_eV": 0.37, "mean_seconds_for_one_hole_on_16_vCPUs,_with_the_last_two_starting_from_r²SCAN's_orbitals": {"the start in PBEsol": 278, "r²SCAN": 438, "LAK": 574, "HSE06": 2664}, "run_times": ["r²SCAN ground state, with core levels and field gradients, in VASP, 2 runs (170 to 171 atoms): 800 to 950 s each on 16 vCPUs (AMD EPYC, Intel Xeon).", "single points with a core hole in r²SCAN, then LAK, then HSE06, in VASP, 2 runs (170 atoms): 3,953 to 3,958 s each on 16 vCPUs (AMD EPYC).", "LAK ground state, with core levels and field gradients, in VASP (170 atoms): 841 s on 16 vCPUs (AMD EPYC).", "HSE06 ground state, with core levels and field gradients, in VASP (170 atoms): 3,213 s on 16 vCPUs (Intel Xeon)."]}